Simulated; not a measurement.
{"formula": "MgNi2Sn", "space_group": "P6_3/mmc", "property": "Bader charges", "method": {"name": "r²SCAN, with Bader's analysis of the density", "program": "our DFT code", "known_error": "In our tests on over 100 crystals, our DFT code's and VASP's mean charges of an element differed by 0.01 e in the median, and by about 0.3 e at most, in perchlorates, where our DFT code's match a calculation with all the electrons."}, "notes": ["A Bader charge is not an oxidation state: in a salt it's usually smaller, and in an alloy it also counts how the atoms share the space.", "Our own script averages the atoms' charges, and gives any maximum of the density on a bond between two like atoms of a non-metal or metalloid to those atoms.", "Electrons between the atoms, as in an electride, count as an atom's unless the density has a maximum there.", "The values leave out spin–orbit coupling."], "caution": "The crystal's structure or ground state is in some doubt; see the notes after the results.", "values": {"mean_charges_e": {"Mg": 1.6, "Ni": -0.79, "Sn": -0.01}, "mean_basin_volumes_Å3": {"Mg": 5.8, "Ni": 17.0, "Sn": 21.5}}, "structure": {"cell": {"a": 4.237, "c": 7.891}, "sites": [["Mg", "2c", "1/3", "2/3", 0.25], ["Ni", "4f", "1/3", "2/3", 0.5861], ["Sn", "2a", 0, 0, 0]], "relaxed_in": "r²SCAN", "starting_structure": "a calculated one from the Open Quantum Materials Database"}, "ground_state": {"method": "r²SCAN", "program": "our DFT code", "energy_above_hull_meV_per_atom": 50, "magnetic_order": "none"}, "notes_on_the_results": {"notes": ["The remaining notes are on the crystal's structure and ground state.", "Another structure of this formula, a measured one (COD 1522736) in space group Fm-3m, lies 36 meV per atom below the crystal."]}, "run_times": {"this_property": ["Our DFT code, r²SCAN single point with Bader charges (8 atoms, 1,008 k-points): 14 s on 4 vCPUs (AMD EPYC)."]}}